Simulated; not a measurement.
{"formula": "YCu2In3", "space_group": "P6/mmm", "property": "plasma frequency and Fermi velocity", "method": {"name": "r²SCAN", "program": "The DFT code and BoltzTraP2 26.3.1", "known_error": "In our tests on 28 metals, its plasma frequencies missed the measured ones by 13% in the median and were mostly too high, most of all in the magnets Fe and FeSn, at 1.7 and 2.6 times the measured."}, "notes": ["BoltzTraP2 interpolated the bands from 171 irreducible k-points. The sums over the Fermi surface are at 300 K, without spin–orbit coupling. The plasma frequency is Drude's, unscreened. All electrons are taken to have one mean free path λ, which isn't calculated. Correlations that make electrons heavier are left out."], "values": {"plasma_frequency_eV": 4.32, "rms_fermi_velocity_1e5_m_per_s": 6.7, "resistivity_times_mean_free_path_1e-16_ohm_m2": 18.7, "lowest_plasma_frequency_eV": 3.97, "highest_plasma_frequency_eV": 4.49, "resistivity_times_mean_free_path_along_best_axis_1e-16_ohm_m2": 17.1, "resistivity_times_mean_free_path_along_worst_axis_1e-16_ohm_m2": 22.8}, "structure": {"cell": {"a": 5.805, "c": 4.193}, "sites": [["Y", "1a", 0, 0, 0], ["Cu", "2c", "1/3", "2/3", 0], ["In", "3g", 0.5, 0, 0.5]], "relaxed_in": "r²SCAN", "starting_structure": "a calculated one from the Alexandria database"}, "ground_state": {"method": "r²SCAN", "program": "dft", "energy_above_hull_meV_per_atom": 150, "magnetic_order": "none"}, "notes_on_the_results": {"notes": ["The plasma frequency is 4.49 eV in the ab plane and 3.97 along c, with a root mean square of 4.32. On their own k-mesh, these sums have 0.33 states per eV and atom at the Fermi level.", "The resistivity times λ is 17.1 × 10⁻¹⁶ Ω m² in the ab plane and 22.8 along c, with a harmonic mean of 18.7."]}, "run_times": {"this_property": ["r²SCAN single point with band energies, 2 runs (6 atoms, 490 k-points): 14 s (bands at 60 k-points) and 17 s (bands at 171 k-points) on 4 vCPUs (Intel Xeon).", "r²SCAN single point with band energies (6 atoms, 490 k-points, bands at 320 k-points): 5 s on 16 vCPUs (AMD EPYC).", "BoltzTraP2, band interpolation and Boltzmann transport, 2 runs (6 atoms, 5 bands): 9 s (60 irreducible k-points) and 9 s (171 irreducible k-points) on 4 vCPUs (AMD EPYC).", "Together these used 4.6 vCPU-minutes."]}}